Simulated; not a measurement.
{"formula": "BaW2O4(PO4)2", "space_group": "P2_1/c", "property": "spin–orbit splittings at the band edges", "method": {"name": "r²SCAN with spin–orbit coupling", "program": "dft", "known_error": "In our tests on 11 semiconductors with no atom heavier than tellurium, r²SCAN's split-off energies were typically 5% under the measured ones (in Carrier and Wei, arXiv:cond-mat/0403409), while its gaps are usually too narrow, and its spin splittings have had only one test against measurement (Sakano et al., arXiv:1205.3005)."}, "notes": ["The bands, and so the gap, were made self-consistent with spin–orbit coupling, with no atom moved.", "The crystal has an inversion, which with time reversal keeps every level twofold, so no band's spins are split.", "Coordinates of k are in the reciprocal axes of the conventional cell.", "The remaining notes are on the crystal's structure and ground state.", "In a wide-gap oxide of Ti, V, Nb, Ta, Mo or W, the gap in r²SCAN is typically 0 to 15% below the measured edge of absorption, by our tests."], "structure": {"cell": {"a": 6.377, "b": 7.195, "c": 10.09, "beta": 94.71}, "sites": [["Ba", "2a", 0, 0, 0], ["W", "4e", 0.2678, 0.0298, 0.6739], ["P", "4e", 0.2384, 0.058, 0.3459], ["O", "4e", 0.0458, 0.5722, 0.8197], ["O", "4e", 0.2242, 0.1635, 0.4762], ["O", "4e", 0.2295, 0.686, 0.1006], ["O", "4e", 0.2471, 0.183, 0.2237], ["O", "4e", 0.3083, 0.5279, 0.3398], ["O", "4e", 0.4365, 0.567, 0.855]], "relaxed_in": "r²SCAN", "starting_structure": "a guess, made by putting other elements into another crystal's structure, and relaxing or resizing it with learned potentials"}, "values": {"r²SCAN_gap_without_the_coupling_eV": 4.17, "r²SCAN_gap_with_the_coupling_eV": 4.1, "valence_top_at": "zone-boundary point k = (0, 0.5, 0)", "conduction_bottom_at": "zone-boundary point k = (0.5, 0, 0)", "valence_spin_splitting_meV": 0, "valence_spin_splitting_coefficient_α_eV_Å": 0, "conduction_spin_splitting_meV": 0, "conduction_spin_splitting_coefficient_α_eV_Å": 0}, "ground_state": {"method": "r²SCAN", "program": "dft", "energy_above_hull_meV_per_atom": 0, "magnetic_order": "none"}, "notes_on_the_results": {"notes": ["Without the coupling, neither edge is a threefold level that lies clear of the other bands, so no split-off energy is given."]}, "run_times": {"this_property": ["r²SCAN+SOC single point with band energies (34 atoms, 24 k-points, with a search for the band edges over many further k-points): 31 s on 16 vCPUs (AMD EPYC)."]}}